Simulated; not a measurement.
{"series": "The ions of Zr(NMe2)₂₋ₙ(OH)ₙ, in the gas", "what_changes": "the number of NMe2 ligands that OH replaces, n", "about": "These values are gathered from the members' own records, and the series may have further members that aren't given here. A pair of members is compared in the methods that have both. The methods disagree on it if two put it in opposite orders, each by more than any stated margin, and it's otherwise too close to tell if one is within that margin. Signs are counted likewise. A percentage is null where the mean size is within the margin. Agreement between methods doesn't show that they're right.", "quantities": [{"quantity": "the vertical ionisation energy, in eV", "methods_and_checks": ["Single points in PySCF, in a triple-zeta basis with diffuse functions (quadruple zeta for CCSD(T)), on ωB97X-D3(BJ) structures, with a shared spin–orbit shift and, unless the value is vertical, zero-point energy. A member may never have been made. The check that follows covers only the members that are marked as within it. On 24 measured vertical ionisation energies of transition metals' compounds (d⁰ and d¹⁰ halides and oxides, metallocenes and two carbonyls), ωB97M-V is off by a mean of 0.22 eV (2.3%), which passes the limit of 5% that was set beforehand, as do its trends."], "members": [{"member": "Zr(NMe2)2", "note": "The methods disagree on the spin of Zr(NMe2)2: the triplet is lower in r²SCAN-D4, by up to 0.03 eV. The relaxed Zr(NMe2)2 is taken as the singlet in every method. In ωB97M-V, Zr(NMe2)2 is a mixture of spins (⟨S²⟩ is 0.52, against 0.00 for a pure singlet), and no energy is corrected for that.", "ωB97M-V": 5.64, "PBE0-D3(BJ)": 5.56, "r²SCAN-D4": 5.54, "B2GP-PLYP-D3(BJ)": 5.6, "CCSD(T)": 5.65}, {"member": "Zr(NMe2)(OH)", "note": "The methods disagree on the spin of Zr(NMe2)(OH): the triplet is lower in PBE0-D3(BJ) and r²SCAN-D4, by up to 0.05 eV. The relaxed Zr(NMe2)(OH) is taken as the singlet in every method. In ωB97M-V, Zr(NMe2)(OH) is a mixture of spins (⟨S²⟩ is 0.56, against 0.00 for a pure singlet), and no energy is corrected for that.", "ωB97M-V": 5.91, "PBE0-D3(BJ)": 5.86, "r²SCAN-D4": 5.83, "B2GP-PLYP-D3(BJ)": 5.88, "CCSD(T)": 6.02}, {"member": "Zr(OH)2", "note": "The methods disagree on the spin of Zr(OH)2: the singlet is lower in ωB97M-V, by up to 0.05 eV. The relaxed Zr(OH)2 is taken as the triplet in every method. The lowest state of Zr(OH)2⁺ at the neutral's structure differs from the neutral's by more than one electron's orbital, so a spectrum's first strong band may be another's.", "ωB97M-V": 6.29, "PBE0-D3(BJ)": 6.47, "r²SCAN-D4": 6.51, "B2GP-PLYP-D3(BJ)": 6.42, "CCSD(T)": 6.5}], "agreement": {"margin": 0.05, "all methods": {"on_each_member's_sign": {"agree": 3, "disagree": 0}, "on_each_pair's_order": {"agree": 3, "disagree": 0}}, "PBE0-D3(BJ) against ωB97M-V": {"on_each_member's_sign": {"agree": 3, "disagree": 0}, "on_each_pair's_order": {"agree": 3, "disagree": 0}, "mean_difference": 0.0167, "mean_absolute_difference_as_percent_of_the_mean_size": 1.7, "mean_absolute_difference_in_changes_between_members_as_percent_of_their_mean_size": 40.0}, "r²SCAN-D4 against ωB97M-V": {"on_each_member's_sign": {"agree": 3, "disagree": 0}, "on_each_pair's_order": {"agree": 3, "disagree": 0}, "mean_difference": 0.0133, "mean_absolute_difference_as_percent_of_the_mean_size": 2.2, "mean_absolute_difference_in_changes_between_members_as_percent_of_their_mean_size": 49.2}, "B2GP-PLYP-D3(BJ) against ωB97M-V": {"on_each_member's_sign": {"agree": 3, "disagree": 0}, "on_each_pair's_order": {"agree": 3, "disagree": 0}, "mean_difference": 0.02, "mean_absolute_difference_as_percent_of_the_mean_size": 1.1, "mean_absolute_difference_in_changes_between_members_as_percent_of_their_mean_size": 26.2}, "CCSD(T) against ωB97M-V": {"on_each_member's_sign": {"agree": 3, "disagree": 0}, "on_each_pair's_order": {"agree": 3, "disagree": 0}, "mean_difference": 0.11, "mean_absolute_difference_as_percent_of_the_mean_size": 1.8, "mean_absolute_difference_in_changes_between_members_as_percent_of_their_mean_size": 30.8}}}, {"quantity": "the adiabatic ionisation energy, in eV", "methods_and_checks": ["Single points in PySCF, in a triple-zeta basis with diffuse functions (quadruple zeta for CCSD(T)), on ωB97X-D3(BJ) structures, with a shared spin–orbit shift and, unless the value is vertical, zero-point energy. A member may never have been made. Each ion has the lowest form that any start reached. Other isomers weren't searched for, and may lie lower. The check that follows covers only the members that are marked as within it. On 23 measured adiabatic ionisation energies of transition metals' compounds (small oxides, carbonyls, Cp compounds and three monofluorides), ωB97M-V is off by a mean of 0.22 eV (2.9%), which passes the limit of 5% that was set beforehand, as do its trends."], "members": [{"member": "Zr(NMe2)2", "note": "The methods disagree on the spin of Zr(NMe2)2: the triplet is lower in r²SCAN-D4, by up to 0.03 eV. The relaxed Zr(NMe2)2 is taken as the singlet in every method. In ωB97M-V, Zr(NMe2)2 is a mixture of spins (⟨S²⟩ is 0.52, against 0.00 for a pure singlet), and no energy is corrected for that.", "ωB97M-V": 5.49, "PBE0-D3(BJ)": 5.41, "r²SCAN-D4": 5.42, "B2GP-PLYP-D3(BJ)": 5.33, "CCSD(T)": 5.48}, {"member": "Zr(NMe2)(OH)", "note": "The methods disagree on the spin of Zr(NMe2)(OH): the triplet is lower in PBE0-D3(BJ) and r²SCAN-D4, by up to 0.05 eV. The relaxed Zr(NMe2)(OH) is taken as the singlet in every method. In ωB97M-V, Zr(NMe2)(OH) is a mixture of spins (⟨S²⟩ is 0.56, against 0.00 for a pure singlet), and no energy is corrected for that.", "ωB97M-V": 5.66, "PBE0-D3(BJ)": 5.58, "r²SCAN-D4": 5.55, "B2GP-PLYP-D3(BJ)": 5.56, "CCSD(T)": 5.69}, {"member": "Zr(OH)2", "note": "The methods disagree on the spin of Zr(OH)2: the singlet is lower in ωB97M-V, by up to 0.05 eV. The relaxed Zr(OH)2 is taken as the triplet in every method.", "ωB97M-V": 6.05, "PBE0-D3(BJ)": 6.12, "r²SCAN-D4": 6.11, "B2GP-PLYP-D3(BJ)": 6.12, "CCSD(T)": 6.15}], "agreement": {"margin": 0.05, "all methods": {"on_each_member's_sign": {"agree": 3, "disagree": 0}, "on_each_pair's_order": {"agree": 3, "disagree": 0}}, "PBE0-D3(BJ) against ωB97M-V": {"on_each_member's_sign": {"agree": 3, "disagree": 0}, "on_each_pair's_order": {"agree": 3, "disagree": 0}, "mean_difference": -0.03, "mean_absolute_difference_as_percent_of_the_mean_size": 1.3, "mean_absolute_difference_in_changes_between_members_as_percent_of_their_mean_size": 26.8}, "r²SCAN-D4 against ωB97M-V": {"on_each_member's_sign": {"agree": 3, "disagree": 0}, "on_each_pair's_order": {"agree": 3, "disagree": 0}, "mean_difference": -0.04, "mean_absolute_difference_as_percent_of_the_mean_size": 1.4, "mean_absolute_difference_in_changes_between_members_as_percent_of_their_mean_size": 30.4}, "B2GP-PLYP-D3(BJ) against ωB97M-V": {"on_each_member's_sign": {"agree": 3, "disagree": 0}, "on_each_pair's_order": {"agree": 3, "disagree": 0}, "mean_difference": -0.0633, "mean_absolute_difference_as_percent_of_the_mean_size": 1.9, "mean_absolute_difference_in_changes_between_members_as_percent_of_their_mean_size": 41.1}, "CCSD(T) against ωB97M-V": {"on_each_member's_sign": {"agree": 3, "disagree": 0}, "on_each_pair's_order": {"agree": 3, "disagree": 0}, "mean_difference": 0.04, "mean_absolute_difference_as_percent_of_the_mean_size": 0.8, "mean_absolute_difference_in_changes_between_members_as_percent_of_their_mean_size": 19.6}}}, {"quantity": "the adiabatic electron affinity, in eV", "methods_and_checks": ["Single points in PySCF, in a triple-zeta basis with diffuse functions (quadruple zeta for CCSD(T)), on ωB97X-D3(BJ) structures, with a shared spin–orbit shift and, unless the value is vertical, zero-point energy. A member may never have been made. Each ion has the lowest form that any start reached. Other isomers weren't searched for, and may lie lower. The check that follows covers only the members that are marked as within it. On 36 measured adiabatic electron affinities of transition metals' compounds (mostly oxides and carbonyls, with only two halides), ωB97M-V is off by a mean of 0.20 eV (9.8%), which passes the limit of 12% that was set beforehand, as do its trends."], "members": [{"member": "Zr(NMe2)2", "note": "The methods disagree on the spin of Zr(NMe2)2: the triplet is lower in r²SCAN-D4, by up to 0.03 eV. The relaxed Zr(NMe2)2 is taken as the singlet in every method. In ωB97M-V, Zr(NMe2)2 is a mixture of spins (⟨S²⟩ is 0.52, against 0.00 for a pure singlet), and no energy is corrected for that. Its own record has more doubts.", "ωB97M-V": 0.36, "PBE0-D3(BJ)": 0.32, "r²SCAN-D4": 0.31, "B2GP-PLYP-D3(BJ)": 0.32, "CCSD(T)": 0.45}, {"member": "Zr(NMe2)(OH)", "note": "The methods disagree on the spin of Zr(NMe2)(OH): the triplet is lower in PBE0-D3(BJ) and r²SCAN-D4, by up to 0.05 eV. The relaxed Zr(NMe2)(OH) is taken as the singlet in every method. In ωB97M-V, Zr(NMe2)(OH) is a mixture of spins (⟨S²⟩ is 0.56, against 0.00 for a pure singlet), and no energy is corrected for that. Its own record has more doubts.", "ωB97M-V": 0.47, "PBE0-D3(BJ)": 0.45, "r²SCAN-D4": 0.4, "B2GP-PLYP-D3(BJ)": 0.48, "CCSD(T)": 0.57}, {"member": "Zr(OH)2", "note": "The methods disagree on the spin of Zr(OH)2: the singlet is lower in ωB97M-V, by up to 0.05 eV. The relaxed Zr(OH)2 is taken as the triplet in every method.", "ωB97M-V": 0.65, "PBE0-D3(BJ)": 0.45, "r²SCAN-D4": 0.41, "B2GP-PLYP-D3(BJ)": 0.59, "CCSD(T)": 0.73}], "agreement": {"margin": 0.05, "all methods": {"on_each_member's_sign": {"agree": 3, "disagree": 0}, "on_each_pair's_order": {"agree": 2, "disagree": 0, "too_close_to_tell": 1}}, "PBE0-D3(BJ) against ωB97M-V": {"on_each_member's_sign": {"agree": 3, "disagree": 0}, "on_each_pair's_order": {"agree": 2, "disagree": 0, "too_close_to_tell": 1}, "mean_difference": -0.0867, "mean_absolute_difference_as_percent_of_the_mean_size": 17.6, "mean_absolute_difference_in_changes_between_members_as_percent_of_their_mean_size": 62.1}, "r²SCAN-D4 against ωB97M-V": {"on_each_member's_sign": {"agree": 3, "disagree": 0}, "on_each_pair's_order": {"agree": 2, "disagree": 0, "too_close_to_tell": 1}, "mean_difference": -0.12, "mean_absolute_difference_as_percent_of_the_mean_size": 24.3, "mean_absolute_difference_in_changes_between_members_as_percent_of_their_mean_size": 65.5}, "B2GP-PLYP-D3(BJ) against ωB97M-V": {"on_each_member's_sign": {"agree": 3, "disagree": 0}, "on_each_pair's_order": {"agree": 3, "disagree": 0}, "mean_difference": -0.03, "mean_absolute_difference_as_percent_of_the_mean_size": 7.4, "mean_absolute_difference_in_changes_between_members_as_percent_of_their_mean_size": 24.1}, "CCSD(T) against ωB97M-V": {"on_each_member's_sign": {"agree": 3, "disagree": 0}, "on_each_pair's_order": {"agree": 3, "disagree": 0}, "mean_difference": 0.09, "mean_absolute_difference_as_percent_of_the_mean_size": 18.2, "mean_absolute_difference_in_changes_between_members_as_percent_of_their_mean_size": 6.9}}}, {"quantity": "the peak of the total cross section for ionisation by electrons, in Å²", "methods_and_checks": ["The binary-encounter-Bethe (BEB) model, on PySCF's Hartree–Fock orbitals with its threshold moved to DFT's ionisation energy, or on G₀W₀'s levels from ωB97X-D3(BJ). Both have core potentials beyond Ne. On 1 measured peak cross section of a transition metal's compound, BEB on Hartree–Fock's levels is off by 0.30 Å² (2.0%), but that is too few to judge."], "members": [{"member": "Zr(NMe2)2", "note": "The methods disagree on the spin of Zr(NMe2)2: the triplet is lower in r²SCAN-D4, by up to 0.03 eV. The relaxed Zr(NMe2)2 is taken as the singlet in every method. In ωB97M-V, Zr(NMe2)2 is a mixture of spins (⟨S²⟩ is 0.52, against 0.00 for a pure singlet), and no energy is corrected for that.", "BEB on Hartree–Fock's levels": 21.1, "BEB on G₀W₀'s levels": 24.6}, {"member": "Zr(NMe2)(OH)", "note": "The methods disagree on the spin of Zr(NMe2)(OH): the triplet is lower in PBE0-D3(BJ) and r²SCAN-D4, by up to 0.05 eV. The relaxed Zr(NMe2)(OH) is taken as the singlet in every method. In ωB97M-V, Zr(NMe2)(OH) is a mixture of spins (⟨S²⟩ is 0.56, against 0.00 for a pure singlet), and no energy is corrected for that.", "BEB on Hartree–Fock's levels": 14.8, "BEB on G₀W₀'s levels": 17.2}, {"member": "Zr(OH)2", "note": "The methods disagree on the spin of Zr(OH)2: the singlet is lower in ωB97M-V, by up to 0.05 eV. The relaxed Zr(OH)2 is taken as the triplet in every method.", "BEB on Hartree–Fock's levels": 8.77, "BEB on G₀W₀'s levels": 10.3}], "agreement": {"BEB on G₀W₀'s levels against BEB on Hartree–Fock's levels": {"on_each_member's_sign": {"agree": 3, "disagree": 0}, "on_each_pair's_order": {"agree": 3, "disagree": 0}, "mean_difference": 2.48, "mean_absolute_difference_as_percent_of_the_mean_size": 16.6, "mean_absolute_difference_in_changes_between_members_as_percent_of_their_mean_size": 16.0}}}, {"quantity": "the mean static electronic polarisability, in Å³", "methods_and_checks": ["ωB97M-V without its VV10 term, in PySCF, with all electrons in x2c-TZVPPall and diffuse functions. The polarisability is the electronic part alone, from the dipole in small static fields. The check that follows covers only the members that are marked as within it. On 16 measured polarisabilities (of hydrides, halides, three metallocenes and OsO4), ωB97M-V is off by a mean of 0.31 Å³ (3.6%), which passes the limit of 6% that was set beforehand, as do its trends."], "members": [{"member": "Zr(NMe2)2", "note": "The methods disagree on the spin of Zr(NMe2)2: the triplet is lower in r²SCAN-D4, by up to 0.03 eV. The relaxed Zr(NMe2)2 is taken as the singlet in every method. In ωB97M-V, Zr(NMe2)2 is a mixture of spins (⟨S²⟩ is 0.52, against 0.00 for a pure singlet), and no energy is corrected for that.", "ωB97M-V": 23.5}, {"member": "Zr(NMe2)(OH)", "note": "The methods disagree on the spin of Zr(NMe2)(OH): the triplet is lower in PBE0-D3(BJ) and r²SCAN-D4, by up to 0.05 eV. The relaxed Zr(NMe2)(OH) is taken as the singlet in every method. In ωB97M-V, Zr(NMe2)(OH) is a mixture of spins (⟨S²⟩ is 0.56, against 0.00 for a pure singlet), and no energy is corrected for that.", "ωB97M-V": 18.0}, {"member": "Zr(OH)2", "note": "The methods disagree on the spin of Zr(OH)2: the singlet is lower in ωB97M-V, by up to 0.05 eV. The relaxed Zr(OH)2 is taken as the triplet in every method.", "ωB97M-V": 13.6}]}]}